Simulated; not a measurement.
{"formula": "Ag3IrCl8", "space_group": "C222", "property": "band gap", "method": {"name": "HSE06, without phonons or spin–orbit coupling", "program": "dft", "known_error": "In our tests HSE06 left no gap in two magnets that are measured to have one of about 1 eV or more."}, "notes": ["The calculation keeps the crystal's symmetry, so it could miss a gap that needs orbitals or charges to order, or atoms to pair.", "The remaining notes are on the crystal's structure and ground state.", "Without a U, r²SCAN+rVV10 can turn an insulating oxide or halide with moments into a metal.", "r²SCAN+rVV10 can give a metal moments that are too large, or that the real one lacks, and can choose the wrong order."], "structure": {"cell": {"a": 6.956, "b": 10.858, "c": 7.581}, "sites": [["Ag", "2a", 0, 0, 0], ["Ag", "4k", 0.25, 0.25, 0.7549], ["Ir", "2d", 0, 0, 0.5], ["Cl", "4g", 0, 0.2267, 0], ["Cl", "4h", 0, 0.2148, 0.5], ["Cl", "8l", 0.2396, -0.003, 0.7154]], "relaxed_in": "r²SCAN+rVV10", "starting_structure": "a calculated one from the Alexandria database"}, "values": {"band_gap_eV": 0.0, "sizes_of_the_largest_moments_within_atomic_spheres_μB": {"Ag": 0.35, "Cl": 0.16}}, "ground_state": {"method": "r²SCAN+rVV10", "program": "dft", "energy_above_hull_meV_per_atom": 2, "band_gap_eV": 0.0, "band_gap_with_spin_orbit_eV": 0.0, "magnetic_order": "antiferromagnetic"}, "notes_on_the_results": {"notes": ["The remaining notes are on the crystal's structure and ground state.", "Spin–orbit coupling takes the ground state's density of states at the Fermi level from 0.32 to 0.42 per eV per atom."]}, "run_times": {"this_property": ["HSE06 single point with band energies, 2 runs (24 atoms, 36 k-points, bands at 7 k-points, spin-polarised): 1.7 to 4.6 min each on 32 vCPUs.", "PBEsol+U single point, 2 runs (24 atoms, 9 k-points, spin-polarised): 24 to 76 s each on 4 vCPUs (Intel Xeon).", "PBEsol+U search for the lowest filling of the orbitals (24 atoms, 9 k-points, spin-polarised, light settings): 40 s on 4 vCPUs (Intel Xeon).", "Together these used 3.5 vCPU-hours."]}}